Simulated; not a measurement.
{"formula": "SrSb", "space_group": "P-62m", "property": "electronic permittivity and Born charges", "method": {"name": "HSE06 perturbation theory, with the ions held, on the structure from r²SCAN+rVV10", "program": "dft", "known_error": "In our tests of HSE06 on 19 crystals without moments, the electronic permittivity was typically 2% from the measured one, and at worst 35% too low."}, "notes": ["HSE06, or a U, can also open a gap in a crystal that is really a metal, and an insulator's response then doesn't apply to it.", "The structure's stability wasn't tested in HSE06."], "caution": "Some of these results are doubtful; see the notes after them.", "values": {"electronic_permittivity": null, "refractive_index": null, "principal_refractive_indices": null, "birefringence": null, "reflectance_below_the_gap": null, "electronic_polarisability_Å3_per_formula_unit": null, "electronic_permittivity_tensor": null, "born_charges_e": null}, "structure": {"cell": {"a": 8.823, "c": 6.603}, "sites": [["Sr", "3f", 0.3182, 0, 0], ["Sr", "3g", 0.6519, 0, 0.5], ["Sb", "2e", 0, 0, 0.2812], ["Sb", "4h", "1/3", "2/3", 0.2236]], "relaxed_in": "r²SCAN+rVV10", "starting_structure": "a calculated one, made by putting other elements into a structure from the Materials Project or the Crystallography Open Database and relaxing it with the learned potential PET-OMat"}, "ground_state": {"method": "r²SCAN+rVV10", "program": "dft", "energy_above_hull_meV_per_atom": 0, "magnetic_order": "none"}, "notes_on_the_results": {"notes": ["Those differ slightly, which adds to the error of any difference between the runs, and can by itself fail a check.", "The numbers that follow are only as calculated, and are too unsure to count as results. The response to a field didn't converge with the k-points of our usual mesh, and no finer one was run.", "Electronic permittivity ε∞, with the ions held: 6.29 in the plane of a and b and 13.23 along c, with a mean of 8.60. Well below the gap and above the vibrations, the mean gives a refractive index of 2.933, and the birefringence is 1.129, with the higher index for a field along c.", "Born charges in e, as means over directions: Sr1 +1.91 (principal values +1.62, +2.01 and +2.10), Sr2 +2.20, Sb1 −2.05, Sb2 −2.06.", "The crystal has no gap in r²SCAN+rVV10, and a separate run found one of 0.31 eV in HSE06. Band gap in HSE06, with spin–orbit coupling: 0.11 eV, against 0.31 eV without it. With it the least direct gap is 1.21 eV.", "Where the gap without exact exchange is narrow or closed, as it is here, HSE06's electronic permittivity can be far off.", "The remaining notes are on the crystal's structure and ground state.", "The ground state's bands, in r²SCAN+rVV10, touch or overlap only slightly, and that functional can close a real gap."]}, "run_times": {"this_property": ["HSE06 single point (12 atoms, 36 k-points): 44 s on 16 vCPUs (AMD EPYC).", "HSE06 DFPT permittivity and Born charges with their ground state (12 atoms, 36 k-points): 19 min on 32 vCPUs (AMD EPYC).", "r²SCAN DFPT permittivity and Born charges with their ground state (12 atoms, 36 k-points): 58 s on 16 vCPUs (AMD EPYC).", "r²SCAN DFPT permittivity and Born charges with their ground state (12 atoms, 80 k-points, 1,694-point k-mesh for the density and further k-points of its own for the field's response): 11 min on 16 vCPUs (AMD EPYC).", "Together these used 13 vCPU-hours."]}}